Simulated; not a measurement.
{"step": "ScHCl2* + H* → ScCl2* + H2*", "face": "Al₃Sc(111)", "about": "Part of a network of reactions for the thermal atomic layer deposition of Al3Sc on itself. The slab was cut from the crystal at rev-vdW-DF2's lattice (a = 4.094 Å), and is 7.3 Å thick, with its lowest 50% of atoms held and Al and Sc outermost. In rev-vdW-DF2 it had the lowest surface energy of 9 endings of 5 low-index faces that aren't polar, each in its smallest cell, at chemical potentials midway between those of the film's equilibria with its two neighbouring solids. In rev-vdW-DF2's tests of this slab with Cl, CO and an adatom, a finer k-mesh than the energies' moved an energy of adsorption by up to 0.03 eV (2.3%), a wider cell (where the site was the same) by 0.04 eV (2.8%), and more held layers by 0.11 eV (7.6%), where the percentages are of those energies' mean size.", "method": "Plane-wave PAW DFT in our DFT code. rev-vdW-DF2 made the structures and vibrations, from starts that learned potentials proposed, and r²SCAN+rVV10, optB88-vdW and RPBE are single points on those structures. optB88-vdW is close kin to rev-vdW-DF2, so their agreement shows little, and RPBE has no dispersion, so it binds large fragments too weakly. A star marks what is adsorbed. Each fragment is alone in its cell on a clean face, where a film that grows is crowded and rough. Energies are electronic, with no zero-point energy unless they say so. The slab is Al48Sc16, with its lowest 32 atoms held, in a cell of 1.16 nm² by 22.5 Å, with a dipole correction. Its k-mesh is 2×2 shifted for structures and 3×3 shifted for energies, which are extrapolated from a Gaussian smearing of 0.2 eV. Each energy had a search for lower electronic states. rev-vdW-DF2's also tested for a magnet, and the other methods have spin only where it found one. Wavenumbers are with the slab held still, so by the reduced mass the stretch of a bond to one of its atoms is too low, by up to about half where that atom is much the lighter. Reactants and products are each at their lowest found, and apart, from runs that aren't among those timed here. For a metal complex that any cycle doses, a whole silane, H2, O2, O3 and N2O, that is only among the forms in which it lands from the gas. Atoms count as bonded within 1.22 times the sum of their covalent radii plus 0.1 Å, and hollows of different stacking aren't told apart.", "search": "The learned potential PET-MAD began 18 scans and 40 guesses with the bonds half made, and refined the lowest, which it also tried at 24 other places. Another learned potential climbed from 32 copies of the lowest tops. DFT tried 2 of the lowest paths, and a lower one may exist. Moves between sites and conformers are taken to be faster than the step. One calculator jumped between all these structures, which is the likely cause of any warning on its trajectory's energy.", "known_errors": ["Against 15 barriers of small molecules on Ru, Rh, Ir and NiAl, derived from measurements (three are those of functionals that match molecular beams, one of them RPBE), the mean absolute error was 0.41 eV (46% of the mean size) in rev-vdW-DF2, 0.50 (55%) in r²SCAN+rVV10, 0.35 (39%) in optB88-vdW and 0.16 (18%) in RPBE. On average rev-vdW-DF2 put the 7 from the gas 0.56 eV (77%) too low, the 5 splittings on the surface 0.29 eV (31%) too low and the 3 recombinations 0.28 eV (22%) too high. In rev-vdW-DF2, 29 differences between them of over 0.2 eV (0.87 on average) were 58% off, and 86% had the right sign. So rev-vdW-DF2 missed our pass mark (0.2 eV and 25%, with differences under 50% off and 85% right in sign). RPBE met it. Trends between faces are barely tested. No measured case had a halogen, a precursor or a large ligand, or was on Mo or a silicide.", "In all 26 whole reactions that were checked against tabulated enthalpies (of metal halides, carbonyls and RuO₄), all four methods put the way from the gaseous precursor to the film too far uphill, by a mean 1.6 to 1.9 eV a molecule (47% to 57% of the mean size). Their spread doesn't show this error, and how it's shared among the steps is unknown.", "A random 162 steps were searched again on PET-MAD alone, about three times as hard and from another seed. In rev-vdW-DF2 its top was over 0.1 eV lower (about 14% of a typical barrier) in 24, and that much higher in 11. Only 10 of the lower ones were converged saddles that lead to the products, and those were at most 0.5 eV lower.", "As a test of the program alone, VASP made r²SCAN+rVV10 single points on the same structures for 1099 steps of smaller fragments without spin. Its barriers differed from our DFT code's by a mean 0.004 eV (0.6% of their mean size), and by at most 0.03."], "outcome": "The top is a saddle that was converged on DFT's forces, with a negative curvature along its mode. DFT relaxations from its two sides gave the structures before and after it. Those could stop at 0.05 eV/Å, so either may be a shelf and no true minimum. It's the highest point of a path of several stages, not all of which DFT followed.", "top_above_the_reactants_eV": {"rev-vdW-DF2": 0.87, "r²SCAN+rVV10": 0.94, "optB88-vdW": 0.91, "RPBE": 0.85, "range": "0.09 eV, 10% of their mean size (0.07 eV without RPBE)"}, "reaction_energy_eV": {"rev-vdW-DF2": 0.48, "r²SCAN+rVV10": 0.57, "optB88-vdW": 0.51, "RPBE": 0.36, "range": "0.21 eV, 44% of their mean size (0.09 eV without RPBE)", "signs": "agree"}, "rates": {"about": "By transition-state theory, at kT/h over the highest in free energy of the top and the two sides, with no tunnelling, diffusion or count of equivalent paths. Where two fragments meet, a constant is per site, and is to be multiplied by both coverages. The adsorbate's atoms vibrate harmonically on a rigid slab, with imaginary modes and those under 50 cm⁻¹ raised to that, which understates the entropy of what is loosely bound.", "°C": [200, 300, 400], "forward": {"rev-vdW-DF2_zero_point_change_to_the_top_eV": -0.04, "rev-vdW-DF2_prefactor_over_the_top_at_300_°C_per_s": "1.3e+13", "log10_rate_constant_per_s": {"rev-vdW-DF2": [4.2, 5.8, 7.0], "r²SCAN+rVV10": [3.5, 5.3, 6.5], "optB88-vdW": [3.8, 5.5, 6.7], "RPBE": [4.4, 6.0, 7.1], "range": [0.9, 0.7, 0.6], "range_without_RPBE": [0.7, 0.5, 0.5]}}, "backward": {"rev-vdW-DF2_zero_point_change_to_the_top_eV": -0.11, "rev-vdW-DF2_prefactor_over_the_top_at_300_°C_per_s": "1.3e+12", "log10_rate_constant_per_s": {"rev-vdW-DF2": [9.1, 9.6, 10.0], "r²SCAN+rVV10": [9.3, 9.8, 10.1], "optB88-vdW": [9.0, 9.5, 9.9], "RPBE": [8.1, 8.7, 9.2], "range": [1.2, 1.1, 0.9], "range_without_RPBE": [0.3, 0.3, 0.2]}}}, "in_rev-vdW-DF2": {"apart": {"ScHCl2*": "Sc to 3 Al and 2 Sc; Cl to 1 Sc (×2); H to 1 Al and 1 Sc", "H*": "H to 2 Al and 1 Sc", "ScCl2*": "Sc to 3 Al and 2 Sc; Cl to 1 Sc (×2)", "H2*": "H to 1 Sc (×2)"}, "along_the_path": {"before": {"eV_against_the_top_on_the_structures_mesh": -0.58, "parting_Sc1–H4_Å": 2.12, "forming_H4–H5_Å": 2.08, "bonded": "Sc to 3 Al and 3 Sc; Cl to 1 Sc (×2); H to 1 Al and 1 Sc (×2)"}, "top": {"eV_against_the_top_on_the_structures_mesh": 0.0, "parting_Sc1–H4_Å": 2.05, "forming_H4–H5_Å": 1.05, "bonded": "Sc to 3 Al and 1 Sc; Cl to 1 Sc (×2); H to 1 Al and 1 Sc"}, "after": {"eV_against_the_top_on_the_structures_mesh": -0.3, "parting_Sc1–H4_Å": 2.24, "forming_H4–H5_Å": 0.78, "bonded": "Sc to 3 Al and 2 Sc; Cl to 1 Sc (×2)"}}, "at_the_top": {"bonds_to_the_slab_Å": {"Sc1–Al(s)": [2.83, 2.84, 2.86], "Sc1–Sc(s)": [3.7], "Cl2–Sc(s)": [2.63], "Cl3–Sc(s)": [2.62], "H4–Al(s)": [2.01], "H4–Sc(s)": [2.11]}, "own_bonds_Å": {"Sc1–Cl2": 2.48, "Sc1–Cl3": 2.47, "Sc1–H4": 2.05, "Sc1–H5": 2.07}, "bader_charge_e": -0.73, "bader_charges_e": {"Sc1": 1.47, "Cl2": -0.73, "Cl3": -0.73, "H4": -0.42, "H5": -0.33}, "work_function_eV": {"clean": 4.43, "with_it": 4.52}, "d_band_centre_of_the_bonded_atoms_when_clean_eV": 1.95, "largest_move_of_a_slab_atom_Å": 0.34, "wavenumbers_cm-1": "630i 63 67 91 118 148 155 190 269 295 395 596 814 1112 1333", "structure_Å": "Sc1 0.00 0.00 1.86; Cl2 2.00 -1.28 2.57; Cl3 0.00 2.37 2.56; H4 -1.15 -1.61 1.32; H5 -1.72 -1.12 2.06; Sc(s) 0.01 3.25 0.10; Al(s) 0.03 -1.90 -0.27; Al(s) -1.63 0.94 -0.26; Al(s) 1.62 0.90 -0.27; Sc(s) 2.84 -1.65 0.11; Sc(s) -2.78 -1.64 -0.03"}}, "run_times": ["a search for a fragment's poses with the learned potential PET-MAD (68 atoms): 391 s on 16 vCPUs (AMD EPYC).", "a search for a step's saddles with the learned potential PET-MAD (69 atoms): 1,389 s on 16 vCPUs (AMD EPYC).", "rev-vdW-DF2 search for a saddle and its ends in our DFT code, with the learned potential PET-MAD choosing the steps (69 atoms): 902 s on 16 vCPUs (AMD EPYC).", "rev-vdW-DF2 relaxation of a slab in our DFT code (64 atoms): 17 s on 16 vCPUs (AMD EPYC).", "rev-vdW-DF2 single point on a slab in our DFT code, with a search for lower electronic states, 3 runs (64 to 69 atoms): 12 to 119 s each on 16 vCPUs (AMD EPYC).", "r²SCAN+rVV10 single point on a slab in our DFT code, with a search for lower electronic states, 2 runs (64 to 69 atoms): 64 to 69 s each on 16 vCPUs (AMD EPYC).", "optB88-vdW single point on a slab in our DFT code, with a search for lower electronic states, 2 runs (64 to 69 atoms): 29 to 34 s each on 16 vCPUs (AMD EPYC).", "RPBE single point on a slab in our DFT code, with a search for lower electronic states, 2 runs (64 to 69 atoms): 22 to 25 s each on 16 vCPUs (AMD EPYC).", "searches for saddles and their ends with a learned potential, and not DFT (69 atoms): 21 s on one shared H100.", "rev-vdW-DF2 force constants of an adsorbate by finite differences in our DFT code (69 atoms): 344 s on 16 vCPUs (AMD EPYC)."]}